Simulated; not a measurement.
{"formula": "Sc4Pd2Pt3", "space_group": "C2/m", "property": "plasma frequency and Fermi velocity", "method": {"name": "r²SCAN", "program": "The DFT code and BoltzTraP2 26.3.1", "known_error": "In our tests on 28 metals, its plasma frequencies missed the measured ones by 13% in the median and were mostly too high, most of all in the magnets Fe and FeSn, at 1.7 and 2.6 times the measured."}, "notes": ["BoltzTraP2 interpolated the bands from 1063 irreducible k-points. The sums over the Fermi surface are at 300 K, without spin–orbit coupling. The plasma frequency is Drude's, unscreened. All electrons are taken to have one mean free path λ, which isn't calculated. Correlations that make electrons heavier are left out."], "structure": {"cell": {"a": 8.714, "b": 4.21, "c": 8.609, "beta": 98.85}, "sites": [["Sc", "4i", 0.0376, 0, 0.3415], ["Sc", "4i", 0.3442, 0, 0.1144], ["Pd", "4i", 0.3158, 0, 0.7839], ["Pt", "2a", 0, 0, 0], ["Pt", "4i", 0.3451, 0, 0.4293]], "relaxed_in": "r²SCAN", "starting_structure": "a calculated one from the Alexandria database"}, "values": {"plasma_frequency_eV": 3.43, "rms_fermi_velocity_1e5_m_per_s": 3.78, "resistivity_times_mean_free_path_1e-16_ohm_m2": 17.1, "lowest_plasma_frequency_eV": 3.23, "highest_plasma_frequency_eV": 3.58, "resistivity_times_mean_free_path_along_best_axis_1e-16_ohm_m2": 15.8, "resistivity_times_mean_free_path_along_worst_axis_1e-16_ohm_m2": 19.6}, "ground_state": {"method": "r²SCAN", "program": "dft", "energy_above_hull_meV_per_atom": 97, "magnetic_order": "none"}, "notes_on_the_results": {"notes": ["The plasma frequency is 3.58 eV at 4° from the normal to the ab plane, 3.46 along b and 3.23 at 4° from a, with a root mean square of 3.43. On their own k-mesh, these sums have 0.55 states per eV and atom at the Fermi level.", "The resistivity times λ is 15.8 × 10⁻¹⁶ Ω m² at 7° from c, 16.3 along b and 19.6 at 7° from the normal to the bc plane, with a harmonic mean of 17.1."]}, "run_times": {"this_property": ["r²SCAN single point with band energies, 5 runs (9 atoms, 300 k-points): from 17 s (bands at 352 k-points) to 51 s (bands at 1,063 k-points) on 16 vCPUs, summing to 2.1 min.", "BoltzTraP2, band interpolation and Boltzmann transport, 3 runs (9 atoms, 4 bands): from 3 s (138 irreducible k-points) to 7 s (1,063 irreducible k-points) on 4 vCPUs (Intel Xeon), summing to 15 s.", "Together these used 35 vCPU-minutes."]}}